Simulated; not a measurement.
{"material": "amorphous SiO₂/largely crystalline HfO₂ with an oxide layer of 75% V and 25% Be", "family": "dipole layers between amorphous silica and largely crystalline hafnia", "design": {"dopant": "Be", "codopant": "V", "share": 75}, "added_cations_1e14_per_cm2": {"Be": 1.81, "V": 5.44}, "method": "Learned potentials made this structure. NEP89 quenched the two films, and PET-MAD relaxed them, and then, with every mass set to 25 u, melted the middle of the stack at 5000 K, held it at 3200 K for 4.5 ps, cooled it to 1400 K in 9 ps and then to 100 K, and relaxed it. r²SCAN at 500 eV (PAW, Γ point, dipole correction) then relaxed it for up to 12 steps, towards 0.12 eV/Å. Atoms tagged 0 stayed where the potentials put them, and those tagged 2 moved as one body. The undoped stacks' and crystalline oxides' values were calculated beforehand in the DFT code, with the same PAW files. A threshold shift is the vacuum step of a blank, which is the same stack with a layer of HfO₂, less this stack's.", "check_against_measurements": "This method missed its check: for six elements, differences between mean shifts were 0.32 V off, where 0.25 was allowed and predicting no change gives 0.44. That supports a large change's direction, and not its size. The other quantities are unchecked. No measured shift was compared for Be. No measured shift was compared for V.", "limits": "There is no silicon channel, gate metal or fixed charge, and the layer was put at the interface by hand. The potentials have no explicit long-range electrostatics. PET-MAD's energies favour large dipoles more than r²SCAN's do, so it probably exaggerates differences between layers. The slab's free faces can set its gap. The melt's height is fixed by an assumed volume for each oxide, which the added thickness mostly repeats.", "note": "This is one small glass. Its step scatters from glass to glass by 0.6 to 1.2 V, depending on the layer, so only the mean of many is a prediction. A state's shares are as the DFT code divides it among the atoms, and another division would give other shares.", "zero_of_the_shifts": "The blank only adds HfO₂ to HfO₂, which should shift nothing, yet its vacuum step lies 0.26 ± 0.05 V from that of the stack with no layer, for an unknown cause. So the zero of these shifts is unsure by about that much, and those from the blank were mostly more negative than the measured ones.", "threshold_shift_of_all_cells_V": {"mean": 0.0, "standard_error": 0.072, "cells": 127, "mean_from_the_stack_with_no_layer": 0.265}, "r2SCAN": {"vacuum_step_hafnia_less_silica_eV": -1.136, "slab_gap_eV": 2.471, "highest_filled_state_shares": {"O": 0.96, "Si": 0.0, "Hf": 0.04, "V": 0.0, "Be": 0.0}, "lowest_empty_state_shares": {"O": 0.26, "Si": 0.02, "Hf": 0.01, "V": 0.71, "Be": 0.0}, "threshold_shift_V": -0.252, "largest_force_left_eV_per_angstrom": 0.105, "dopants": {"Be": {"effective_coordination_number": 3.43, "oxygen_bond_angstrom": 1.596, "share_of_its_oxygens_on_Si": 0.29, "share_of_its_oxygens_on_Hf": 0.71}, "V": {"effective_coordination_number": 3.74, "oxygen_bond_angstrom": 1.707, "share_of_its_oxygens_on_Si": 0.21, "share_of_its_oxygens_on_Hf": 0.71}}, "Si_O_Si_bridges": 43, "oxygens_on_one_Si": 11, "O_O_bonds": 0}, "structure_from_the_learned_potentials": {"cell_angstrom": [10.5, 10.5, 29.0], "elements": "O O O Si O O Si Si O O O O O O Si O O Si Si O O O Si O O Si Si Si Si O O O Si Si O O O O O O O O O Si O Si O O O O O O Si Si Si O Si O Si O Si O O Si O Si Si O O O O O O O Hf O O O Hf O O O Hf O O O O Hf Hf Hf O Hf Hf Hf O Hf Hf O Hf O Hf Hf O O O Hf Hf O O O O O Hf O O O Hf O O O Hf Hf O Hf O Hf Hf O O O O O O O O O Hf O O O O O O O O V V V Be O O O O O V O O O V O O Be O O O O V O O", "tags": "0010101110110011100001100000111101010111100011001100110001111111000011002121222112111212221121211121112122122111121222122221211111122211222212121111111111111111111111111", "positions_angstrom": [[1.993, 1.491, 8.655], [4.124, 2.274, 7.258], [1.677, 8.428, 13.674], [9.264, 4.665, 5.734], [8.685, 8.912, 9.801], [5.684, 2.677, 5.227], [4.672, 9.923, 9.298], [3.66, 3.242, 11.107], [8.146, 0.918, 10.037], [8.797, 4.752, 7.288], [6.989, 5.446, 10.988], [3.084, 7.266, 11.293], [2.145, 7.383, 7.718], [10.11, 0.345, 8.41], [5.825, 4.775, 10.089], [6.531, 4.14, 13.809], [3.369, 3.54, 9.502], [0.971, 0.713, 7.648], [4.201, 2.12, 5.652], [4.209, 0.537, 5.29], [8.827, 8.846, 5.744], [2.85, 1.843, 11.272], [8.702, 10.318, 8.992], [0.707, 1.694, 6.365], [6.186, 9.282, 5.723], [2.077, 8.446, 6.486], [9.853, 7.606, 6.053], [4.667, 9.713, 6.111], [6.921, 0.604, 11.068], [5.406, 7.612, 12.09], [9.302, 6.455, 10.647], [6.434, 4.495, 8.63], [0.854, 7.152, 8.683], [8.552, 5.042, 10.94], [7.365, 2.613, 7.358], [5.273, 3.522, 10.919], [4.688, 10.034, 7.7], [3.191, 10.089, 9.914], [9.858, 8.55, 12.211], [1.368, 5.878, 9.675], [7.152, 9.757, 11.898], [10.065, 7.369, 7.68], [2.804, 2.816, 5.079], [7.881, 3.848, 8.275], [5.621, 0.481, 10.08], [7.963, 4.966, 13.723], [1.689, 9.894, 7.09], [1.978, 3.761, 7.356], [1.115, 6.048, 12.485], [4.709, 5.913, 9.934], [3.549, 8.567, 5.81], [7.71, 10.076, 7.747], [2.769, 0.245, 11.339], [2.048, 5.901, 11.175], [2.926, 2.761, 8.225], [8.186, 3.61, 5.061], [1.425, 3.113, 5.971], [5.102, 8.398, 9.611], [9.703, 8.028, 10.675], [5.47, 3.31, 18.631], [4.652, 7.315, 10.689], [1.259, 10.271, 11.696], [6.839, 1.822, 12.151], [0.603, 9.405, 12.887], [9.304, 6.249, 5.317], [7.235, 2.443, 5.735], [7.643, 9.903, 6.136], [7.726, 0.898, 5.445], [8.706, 3.933, 9.721], [2.877, 4.569, 11.695], [0.268, 4.088, 5.4], [0.856, 7.983, 5.502], [8.217, 4.843, 23.887], [3.862, 6.374, 14.153], [1.673, 3.09, 23.511], [10.162, 1.448, 20.329], [8.215, 1.344, 23.882], [0.202, 10.092, 22.125], [9.588, 8.341, 22.412], [1.395, 7.041, 18.9], [4.346, 2.631, 12.957], [0.2, 3.093, 22.124], [4.797, 10.247, 15.883], [4.273, 1.267, 20.295], [1.934, 4.489, 19.695], [2.924, 10.098, 21.928], [6.635, 6.27, 19.893], [1.674, 10.091, 23.513], [1.674, 6.59, 23.506], [6.924, 6.591, 23.514], [1.891, 1.936, 19.28], [4.248, 6.969, 16.13], [4.34, 8.343, 22.409], [5.813, 5.16, 18.372], [2.968, 8.343, 23.879], [4.892, 9.98, 19.588], [1.973, 5.515, 14.241], [2.102, 6.749, 15.853], [6.921, 3.091, 23.511], [9.117, 7.495, 19.428], [3.636, 3.102, 19.494], [0.31, 3.343, 19.53], [0.525, 1.342, 23.939], [5.491, 8.69, 14.416], [2.968, 4.841, 23.877], [9.588, 1.341, 22.412], [1.305, 0.331, 20.236], [5.777, 8.345, 23.939], [5.45, 3.09, 22.121], [9.499, 4.788, 20.278], [4.031, 8.304, 20.248], [9.453, 0.868, 16.192], [7.142, 8.415, 13.324], [2.926, 6.593, 21.923], [5.315, 2.986, 15.565], [5.452, 6.593, 22.125], [4.335, 1.341, 22.411], [0.527, 4.844, 23.937], [4.351, 4.906, 20.251], [8.176, 10.092, 21.928], [6.923, 10.092, 23.511], [9.586, 4.842, 22.412], [8.218, 8.341, 23.885], [3.816, 8.299, 13.296], [0.527, 8.339, 23.938], [0.03, 8.041, 17.95], [2.96, 6.432, 19.781], [0.415, 4.586, 15.178], [4.072, 6.337, 18.058], [3.214, 3.316, 17.438], [3.334, 1.156, 15.659], [8.174, 6.592, 21.929], [0.202, 6.591, 22.117], [5.776, 4.841, 23.936], [6.675, 0.188, 16.743], [2.804, 3.783, 14.745], [4.339, 4.841, 22.407], [5.774, 1.341, 23.938], [2.921, 3.087, 21.924], [2.967, 1.343, 23.887], [10.184, 3.626, 17.679], [8.172, 3.095, 21.927], [0.74, 9.622, 18.962], [5.454, 10.092, 22.118], [4.206, 10.258, 17.846], [9.78, 4.755, 16.387], [8.291, 6.03, 19.638], [5.825, 2.298, 13.522], [1.797, 8.309, 15.379], [5.686, 5.483, 16.266], [9.979, 6.32, 16.863], [6.794, 9.547, 19.179], [8.238, 9.333, 14.673], [5.796, 8.238, 16.925], [9.657, 9.978, 15.484], [7.754, 6.546, 13.592], [8.376, 4.568, 15.275], [0.573, 8.93, 16.152], [3.599, 2.81, 15.886], [7.935, 5.234, 18.149], [0.034, 10.423, 13.992], [6.019, 4.337, 15.313], [5.714, 0.828, 14.331], [8.737, 8.936, 17.19], [3.725, 10.083, 12.464], [3.36, 8.814, 15.466], [7.085, 9.274, 17.505], [8.871, 4.465, 12.443], [0.605, 8.22, 9.879]]}, "structure_after_r2SCAN": {"cell_angstrom": [10.5, 10.5, 29.0], "elements": "O O O Si O O Si Si O O O O O O Si O O Si Si O O O Si O O Si Si Si Si O O O Si Si O O O O O O O O O Si O Si O O O O O O Si Si Si O Si O Si O Si O O Si O Si Si O O O O O O O Hf O O O Hf O O O Hf O O O O Hf Hf Hf O Hf Hf Hf O Hf Hf O Hf O Hf Hf O O O Hf Hf O O O O O Hf O O O Hf O O O Hf Hf O Hf O Hf Hf O O O O O O O O O Hf O O O O O O O O V V V Be O O O O O V O O O V O O Be O O O O V O O", "tags": "0010101110110011100001100000111101010111100011001100110001111111000011002121222112111212221121211121112122122111121222122221211111122211222212121111111111111111111111111", "positions_angstrom": [[1.993, 1.491, 8.655], [4.124, 2.274, 7.258], [1.5, 8.514, 13.653], [9.264, 4.665, 5.734], [8.667, 8.926, 9.779], [5.684, 2.677, 5.227], [4.618, 9.966, 9.297], [3.624, 3.287, 11.109], [8.108, 0.939, 10.032], [8.797, 4.752, 7.288], [6.93, 5.56, 10.908], [2.995, 7.293, 11.255], [2.145, 7.383, 7.718], [10.11, 0.345, 8.41], [5.772, 4.838, 10.034], [6.29, 4.279, 13.783], [3.399, 3.553, 9.481], [0.971, 0.713, 7.648], [4.201, 2.12, 5.652], [4.209, 0.537, 5.29], [8.827, 8.846, 5.744], [2.765, 1.899, 11.214], [8.69, 10.339, 8.989], [0.707, 1.694, 6.365], [6.186, 9.282, 5.723], [2.077, 8.446, 6.486], [9.853, 7.606, 6.053], [4.667, 9.713, 6.111], [6.847, 0.662, 11.035], [5.269, 7.641, 12.118], [9.274, 6.47, 10.641], [6.42, 4.501, 8.603], [0.854, 7.152, 8.683], [8.472, 5.089, 10.932], [7.365, 2.613, 7.358], [5.24, 3.63, 10.942], [4.688, 10.034, 7.7], [3.13, 10.109, 9.906], [9.762, 8.599, 12.176], [1.318, 5.864, 9.643], [7.038, 9.809, 11.861], [10.065, 7.369, 7.68], [2.804, 2.816, 5.079], [7.881, 3.848, 8.275], [5.546, 0.569, 10.046], [7.75, 5.064, 13.704], [1.689, 9.894, 7.09], [1.978, 3.761, 7.356], [0.999, 6.105, 12.418], [4.654, 5.977, 9.87], [3.549, 8.567, 5.81], [7.71, 10.076, 7.747], [2.665, 0.308, 11.301], [1.975, 5.92, 11.146], [2.926, 2.761, 8.225], [8.186, 3.61, 5.061], [1.425, 3.113, 5.971], [5.072, 8.463, 9.663], [9.671, 8.038, 10.654], [5.057, 3.412, 18.609], [4.575, 7.346, 10.684], [1.146, 10.345, 11.652], [6.716, 1.881, 12.12], [0.459, 9.503, 12.844], [9.304, 6.249, 5.317], [7.235, 2.443, 5.735], [7.643, 9.903, 6.136], [7.726, 0.898, 5.445], [8.661, 3.95, 9.744], [2.807, 4.611, 11.651], [0.268, 4.088, 5.4], [0.856, 7.983, 5.502], [7.751, 5.016, 23.857], [3.627, 6.474, 14.174], [1.207, 3.263, 23.481], [9.733, 1.613, 20.309], [7.749, 1.517, 23.852], [-0.264, 10.265, 22.095], [9.122, 8.514, 22.382], [1.042, 7.184, 18.844], [4.191, 2.713, 12.884], [-0.266, 3.266, 22.094], [4.558, 10.384, 15.847], [3.823, 1.411, 20.256], [1.531, 4.649, 19.648], [2.458, 10.271, 21.898], [6.225, 6.402, 19.865], [1.208, 10.264, 23.483], [1.208, 6.763, 23.476], [6.458, 6.764, 23.484], [1.453, 2.092, 19.239], [3.968, 7.121, 16.157], [3.874, 8.516, 22.379], [5.446, 5.253, 18.358], [2.502, 8.516, 23.849], [4.531, 10.144, 19.574], [1.727, 5.657, 14.243], [1.842, 6.898, 15.857], [6.454, 3.264, 23.481], [8.716, 7.645, 19.342], [3.202, 3.238, 19.425], [-0.098, 3.499, 19.548], [0.059, 1.515, 23.909], [5.294, 8.854, 14.376], [2.502, 5.014, 23.847], [9.122, 1.514, 22.382], [0.877, 0.501, 20.237], [5.311, 8.518, 23.909], [4.984, 3.263, 22.091], [9.08, 4.963, 20.254], [3.627, 8.48, 20.213], [9.214, 1.065, 16.066], [6.946, 8.509, 13.315], [2.46, 6.766, 21.893], [4.98, 3.143, 15.509], [4.986, 6.766, 22.095], [3.869, 1.514, 22.381], [0.061, 5.017, 23.907], [3.937, 5.036, 20.215], [7.71, 10.265, 21.898], [6.457, 10.264, 23.481], [9.12, 5.015, 22.382], [7.752, 8.514, 23.855], [3.639, 8.373, 13.279], [0.061, 8.512, 23.908], [-0.305, 8.196, 17.9], [2.594, 6.59, 19.748], [0.214, 4.745, 15.252], [3.762, 6.507, 18.06], [2.839, 3.422, 17.331], [3.081, 1.248, 15.546], [7.708, 6.764, 21.899], [-0.264, 6.764, 22.087], [5.31, 5.014, 23.906], [6.4, 0.381, 16.74], [2.521, 3.874, 14.6], [3.873, 5.014, 22.377], [5.308, 1.514, 23.908], [2.455, 3.26, 21.894], [2.5, 1.516, 23.857], [9.803, 3.786, 17.693], [7.706, 3.268, 21.897], [0.349, 9.748, 19.0], [4.988, 10.266, 22.088], [3.938, 10.391, 17.793], [9.497, 4.897, 16.382], [7.887, 6.19, 19.597], [5.684, 2.406, 13.46], [1.575, 8.441, 15.36], [5.365, 5.612, 16.242], [9.591, 6.49, 16.832], [6.451, 9.753, 19.193], [8.042, 9.45, 14.639], [5.559, 8.412, 16.895], [9.445, 10.145, 15.42], [7.595, 6.649, 13.597], [8.168, 4.632, 15.236], [0.334, 9.074, 16.125], [3.27, 2.913, 15.784], [7.544, 5.37, 18.12], [-0.146, 10.525, 13.928], [5.641, 4.5, 15.238], [5.577, 0.996, 14.336], [8.468, 9.211, 17.178], [3.596, 10.158, 12.454], [3.146, 8.94, 15.428], [6.805, 9.482, 17.525], [8.687, 4.532, 12.463], [0.592, 8.216, 9.883]]}, "run_times": ["melt and quench of 2 cells with the learned potential PET-MAD, 64 runs (169 atoms): 3,076 to 5,686 s each on 4 vCPUs (AMD EPYC, Intel Xeon).", "r²SCAN relaxation, 127 runs (169 atoms): 107 to 1,197 s each on 16 vCPUs (AMD EPYC, Intel Xeon).", "HSE06 single point, 4 runs (169 atoms): 589 to 665 s each on 16 vCPUs (AMD EPYC)."]}